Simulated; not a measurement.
{"formula": "NdPO4", "space_group": "P6_222", "property": "surface energy and band edges", "of": {"face": "(1 1 -2 0)", "termination": "half a plane of O, with half a plane of O at 0.87 Å, half a plane of Nd2P2 at 1.17 Å, half a plane of O at 1.46 Å, 2 O at 2.08 Å, half a plane of O at 2.34 Å and NdP at 2.95 Å beneath it as cut"}, "method": {"name": "r²SCAN on a slab, with HSE06 for the band edges that are marked so", "program": "our DFT code", "known_error": "In our tests on ten faces, ionisation energies were on average 0.4 eV off in HSE06 and 0.8 in r²SCAN, and up to 1.1 and 1.7 too low (MgO), and seven faces' affinities 0.3 and 0.4 eV off on average, and up to 0.9 and 1.2; the surface energy is untested."}, "notes": ["The band edges are the crystal's own, and leave out the face's states in the gap.", "The cut isn't flat, but goes round some atoms.", "The cut breaks 10.2 Nd–O (2.42 Å) bonds per nm², for the two new faces together.", "The band edges leave out the 4f levels of Nd, which may really lie in the gap and set the ionisation energy or the affinity.", "The slab is bare and stoichiometric. A learned potential (PET-OMat) chose its cut and starting positions, from which r²SCAN relaxed it, with its middle held. A reconstruction may have been missed.", "The remaining notes are on the crystal's structure and ground state.", "A real form can lie above another if it is made at high pressure or temperature. DFT can also misrank two forms, as r²SCAN puts rutile above anatase, and hcp Co above bcc.", "Nd is calculated as trivalent, with its 4f electrons held in the core, so their moment and levels are left out. Its PAW file is pslibrary's, regenerated with an added f projector that was set by agreement with VASP.", "The gap in r²SCAN is usually too narrow, but the 4f levels that are left out, above all Pr's and Tb's, can really lie inside a wide gap, and make the real one narrower still."], "values": {"surface_energy_J_per_m2": 0.71, "ionisation_energy_eV": 7.8, "electron_affinity_eV": 1.83, "ionisation_energy_hse06_eV": 8.62, "electron_affinity_hse06_eV": 1.6, "gap_at_face_eV": 5.46, "filled_surface_states_above_valence_top_eV": 0.51, "tensile_surface_stress_averaged_over_directions_N_per_m": 1.4, "outer_atoms_move_out_from_slab_middle_A": {"O": -0.09}}, "structure": {"cell": {"a": 7.13, "c": 6.357}, "sites": [["Nd", "3c", 0.5, 0, 0], ["P", "3d", 0.5, 0, 0.5], ["O", "12k", 0.137, 0.4464, 0.3152]], "relaxed_in": "r²SCAN", "starting_structure": "a calculated one from the Materials Project", "slab": {"atoms": 90, "thickness_A": 17.8, "surface_cell": {"a": 6.36, "b": 12.35, "gamma": 90.0}}}, "ground_state": {"method": "r²SCAN", "program": "our DFT code", "energy_above_hull_meV_per_atom": 35, "magnetic_order_without_4f_moments": "none"}, "notes_on_the_results": {"notes": ["The remaining notes are on the crystal's structure and ground state.", "The crystal lies 35 meV per atom above another structure of this formula, a measured one (COD 9001650) in space group P2_1/c."]}, "run_times": {"this_property": ["The learned potential PET-OMat, first guess at the structure, which DFT may not use (18 atoms): 9 s on 4 vCPUs (AMD EPYC).", "The learned potential PET-OMat, screening and relaxations of candidate slabs, 3 runs (at most 128 atoms): from 2.3 min (1 face) to 9.3 min (13 faces) on 16 vCPUs, summing to 15 min.", "Our DFT code, r²SCAN single point, 9 runs (cell with vacuum): from 14 s (54 atoms, 12 k-points) to 3.1 min (144 atoms, 8 k-points) on 16 vCPUs, summing to 7.8 min.", "Our DFT code, r²SCAN single point, 5 runs: from 20 s (18 atoms, 48 k-points) to 32 s (18 atoms, 88 k-points) on 4 vCPUs (Intel Xeon), summing to 2.3 min.", "Our DFT code, r²SCAN relaxation in a fixed cell, 6 runs (cell with vacuum): from 13 s (36 atoms, 9 k-points, 6 steps) to 2.2 min (144 atoms, 3 k-points, 7 steps) on 16 vCPUs, summing to 5.8 min.", "Our DFT code, r²SCAN single point with band energies, 3 runs (cell with vacuum): from 43 s (54 atoms, 12 k-points, bands at 20 k-points) to 7.2 min (144 atoms, 8 k-points, bands at 11 k-points) on 16 vCPUs, summing to 9.0 min.", "Our DFT code, r²SCAN single point with band energies, 2 runs (18 atoms, bands at 1 k-point): 14 s (3×3×3 k-mesh) and 17 s (36 k-points) on 4 vCPUs (Intel Xeon).", "Our DFT code, HSE06 single point with band energies (18 atoms, 3×3×3 k-mesh, bands at 2 k-points): 32 s on 16 vCPUs (AMD EPYC).", "Our DFT code, HSE06 single point, 3 runs (cell with vacuum): from 2.9 min (36 atoms, 4 k-points) to 58 min (90 atoms, 2 k-points) on 16 vCPUs, summing to 66 min.", "Together these used 28 vCPU-hours.", "These runs were for 3 cuts of its faces together."]}}